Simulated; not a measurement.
{"formula": "Zr3Rh2", "space_group": "P4/mmm", "property": "relaxed structure and formation energy", "method": {"name": "r²SCAN", "program": "dft", "known_error": "On alloys and other crystals with few anions or none in our tests, it missed measured formation enthalpies by 0.05 eV per atom and volumes by 1.5% on average. Its competing phases and elements may have used any of our builds. Put on one zero, their energies agreed within 0.13 meV per atom in nine of ten, but about one magnetic run in fifty ended in another state."}, "notes": ["A learned potential took the relaxation's first steps, and DFT finished it. No distortion of lower symmetry was looked for, except any that an order of spins or orbitals brings, so the crystal may be unstable against one.", "The hull is built from a list of measured and predicted phases of these elements, in the same method. Most of those were relaxed by a learned potential and then loosely by DFT, which in a few left the potential's cell as it was.", "In our tests the cohesive energies of 22 transition metals missed by 0.4 eV per atom on average, and a compound carries its elements' errors in proportion.", "The states at the Fermi level are averaged over about 0.1 eV.", "A label such as Zr1 counts that element's sites, in the structure's order.", "The formation energy is relative to ω-Zr (lower in r²SCAN than its usual form) and fcc Rh.", "Our list of phases has no other structure of this formula, so none was compared."], "values": {"formation_energy_eV_per_atom": -0.656, "energy_above_hull_meV_per_atom": 47, "cohesive_energy_eV_per_atom": 6.25, "band_gap_eV": 0.0, "states_at_fermi_level_per_eV_per_atom": 0.76, "unenhanced_sommerfeld_coefficient_mJ_per_K2_per_mol_of_atoms": 1.79, "density_g_per_cm3": 8.52, "volume_Å3_per_atom": 18.69, "magnetic_order": "none", "dimensions_of_bonding": 3, "is_polar": false, "nearest_neighbours_Å": {"Zr–Rh": 2.81, "Zr–Zr": 3.12}, "neighbours": {"Zr1": "8 Rh at 2.84 Å and 6 Zr (2 at 3.19 and 4 at 3.33 Å)", "Zr2": "12 Zr (8 at 3.12 and 4 at 3.33 Å)", "Zr3": "8 Rh (4 at 2.81 and 4 at 2.84 Å) and 6 Zr (2 at 3.19 and 4 at 3.33 Å)", "Zr4": "4 Rh at 2.87 Å and 9 Zr (4 at 3.12, 1 at 3.19 and 4 at 3.33 Å)", "Rh1": "8 Zr at 2.84 Å and 6 Rh (1 at 3.14, 1 at 3.18 and 4 at 3.33 Å)", "Rh2": "8 Zr (4 at 2.81 and 4 at 2.87 Å) and 5 Rh (1 at 3.14 and 4 at 3.33 Å)"}, "lowest_mixture_of_other_formulas": [{"formula": "Zr2Rh", "space_group": "I4/mmm", "share_of_atoms": 0.6, "formation_energy_eV_per_atom": -0.591, "structure_is_by_analogy": true}, {"formula": "ZrRh", "space_group": "Pnma", "share_of_atoms": 0.4, "formation_energy_eV_per_atom": -0.871, "structure_is_from": "the Materials Project"}], "energy_above_that_mixture_meV_per_atom": 47}, "structure": {"cell": {"a": 3.329, "c": 16.867}, "sites": [["Zr", "1a", 0, 0, 0], ["Zr", "1d", 0.5, 0.5, 0.5], ["Zr", "2g", 0, 0, 0.1891], ["Zr", "2g", 0, 0, 0.3783], ["Rh", "2h", 0.5, 0.5, 0.0944], ["Rh", "2h", 0.5, 0.5, 0.2804]], "relaxed_in": "r²SCAN", "before_relaxation": {"source": "a calculated one from the Alexandria database", "space_group": "P4/mmm", "cell": {"a": 3.339, "c": 16.999}, "sites": [["Zr", "1a", 0, 0, 0], ["Zr", "1d", 0.5, 0.5, 0.5], ["Zr", "2g", 0, 0, 0.1901], ["Zr", "2g", 0, 0, 0.3797], ["Rh", "2h", 0.5, 0.5, 0.0953], ["Rh", "2h", 0.5, 0.5, 0.2818]]}}, "notes_on_the_results": {"notes": ["The Zr₂Rh in the mixture lies 7 meV per atom below a measured form, which is in space group I4/mcm (COD 1524522).", "The relaxed crystal is itself among the listed phases, one from Alexandria.", "No lower state came from starting with parallel or opposed spins."]}, "run_times": {"relaxation_and_ground_state": ["The learned potential PET-MAD, first guess at the structure, which DFT may not use (10 atoms): 9 s on 4 vCPUs (Intel Xeon).", "r²SCAN single point, 9 runs (10 atoms): from 13 s (256 k-points, light settings) to 29 s (256 k-points, spin-polarised, light settings) on 4 vCPUs, summing to 3.2 min.", "r²SCAN single point, 2 runs (20 atoms, 128 k-points, spin-polarised, light settings): 12 to 17 s each on 16 vCPUs (AMD EPYC).", "r²SCAN relaxation, 2 runs (10 atoms): 11 s (484 k-points, 4 steps) and 14 s (256 k-points, 6 steps) on 16 vCPUs (AMD EPYC).", "r²SCAN single point with band energies (10 atoms, 288 k-points, bands at 141 k-points): 7 s on 16 vCPUs (AMD EPYC).", "Together these used 30 vCPU-minutes."]}}